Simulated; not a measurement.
{"molecule": "AsH(NEt2)2", "what": "The cross section and rate for the ionisation of bis(diethylamino)arsine by electrons, with its polarisability, in the gas", "formula": "C8H21AsN2", "ligands": {"NEt2": "diethylamido"}, "about": "Each species is calculated as one molecule in vacuum, in its lowest form found. Molecules are chosen to fill series, and some have never been made.", "series": ["The ions of MH(NEt2)2, in the gas", "The ions of AsHX2, in the gas", "The ions of AsH₃₋ₙ(NEt2)ₙ, in the gas"], "method": {"structure": "The lowest form found of the neutral, a singlet, from starts that the learned potential OrbMol-v2 proposed. It was relaxed in ωB97X-D3(BJ), in PySCF.", "cross_section": "The binary-encounter-Bethe (BEB) model of Kim and Rudd (Phys. Rev. A 50, 3954), a formula with no fitted constant, on the binding and kinetic energies of Hartree–Fock orbitals from PySCF 2.15.1. Those are in def2-TZVP. The level with the largest share (96%) of the orbital that ωB97X-D3(BJ)'s ion lacks is moved to ωB97M-V's vertical ionisation energy, as is any that lies above that, and the others keep Hartree–Fock's energies, which are often too deep. The rates depend strongly on those levels, so they're rougher than the peak. It's the total over all the ions that a collision gives, but leaves out excitation followed by autoionisation. Orbitals of like energies are listed together. Atoms beyond Ne have that basis uncontracted, and SBKJC core potentials, after Huo and Kim (Chem. Phys. Lett. 319, 576). Ionisation from those cores is left out.", "on_G₀W₀'s_levels": "The same sum, on ωB97X-D3(BJ)'s orbitals in that basis, with their binding energies from PySCF's G₀W₀ (density-fitted, by analytic continuation), and with no level moved. Each estimates a band of the photoelectron spectrum, without spin–orbit coupling, though beyond about 20 eV a real band often breaks up into satellites. Levels that DFT puts deeper than 40 eV only keep DFT's energies, and are marked so. A level's make-up is Löwdin's, in the free atoms' orbitals.", "dipole_and_polarisability": "ωB97M-V without its VV10 term, in PySCF, with all electrons in x2c-TZVPPall and diffuse functions. The polarisability is the electronic part alone, from the dipole in small static fields."}, "checks_against_measurements": ["On 13 measured peak cross sections of main-group molecules (etchants, CO2 and halides of Si, Ga, Ge and Sn), BEB on Hartree–Fock's levels is off by a mean of 1.54 Å² (20.6%), and it misses the limits that were set beforehand (20% in values, 50% in their differences, and 85% of those with the right sign). Its mean signed error is -9.8%, and its largest is 3.71 Å². Its differences between related molecules are 38% off, and 10 of the 11 that are clearly not zero have the right sign. On those 13, BEB on G₀W₀'s levels is off by 22.7%, and misses the limits too. On 7 more (alcohols, oxides of nitrogen and C2H2), which are too few to judge, the two are off by 12.5% and 20.6%, or 16.1% and 19.5% with a rough value for SiMe4.", "The rates, and the cross sections away from the peak, aren't checked.", "On 240 measured photoelectron bands up to 20 eV, of 50 small closed-shell molecules with no metal (matched in order), G₀W₀ is off by a mean of 0.24 eV (1.6%) and at most 1.0 eV, which passes the limit of 3% that was set beforehand. On 58 measured first bands of closed shells, many with heavy atoms, G₀W₀ is off by a mean of 0.15 eV (1.3%) and at most 0.5 eV, which passes the limit of 3% that was set beforehand. Radicals' aren't checked.", "On 16 measured polarisabilities (of hydrides, halides, three metallocenes and OsO4), ωB97M-V is off by a mean of 0.31 Å³ (3.6%), which passes the limit of 6% that was set beforehand, as do its trends. It had no case like this one, so this counts as unchecked."], "vertical_ionisation_energy_eV": {"ωB97M-V": 7.63, "PBE0-D3(BJ)": 7.28, "r²SCAN-D4": 7.07, "B2GP-PLYP-D3(BJ)": 7.59}, "Hartree–Fock_orbitals_[binding_eV,kinetic_eV,electrons]": [[9.0, 45.6, 2, "moved to the ionisation energy"], [9.5, 30.6, 2], [10.0, 33.9, 2], [12.3, 34.2, 2], [12.5, 29.0, 2], [13.0, 33.0, 4], [13.4, 29.3, 2], [13.5, 33.3, 2], [13.9, 28.8, 4], [14.2, 29.5, 4], [15.1, 27.3, 2], [15.4, 30.3, 6], [15.6, 33.2, 2], [15.8, 28.2, 2], [16.8, 23.7, 2], [17.5, 27.0, 4], [17.9, 26.0, 2], [20.1, 31.0, 2], [20.9, 36.9, 2], [22.6, 27.7, 2], [23.4, 34.7, 4], [26.2, 38.4, 2], [26.7, 34.5, 2], [27.7, 36.5, 4], [32.5, 44.3, 4], [305.6, 435.9, 16], [422.7, 601.9, 4]], "BEB_cross_section_Å²": {"8 eV": 0.0696, "10 eV": 0.543, "12 eV": 1.48, "15 eV": 3.8, "20 eV": 10.1, "30 eV": 19.7, "50 eV": 27.9, "70 eV": 29.6, "100 eV": 28.8, "200 eV": 22.8, "500 eV": 13.3, "1000 eV": 8.04}, "its_peak": {"eV": 74, "Å²": 29.7}, "BEB_rate_coefficient_for_Maxwellian_electrons_m³_per_s": {"kT = 2 eV": {"value": 8.9e-16, "with_the_methods'_highest_and_lowest_ionisation_energies": [8.9e-16, 1.1e-15]}, "kT = 3 eV": {"value": 6.1e-15, "with_the_methods'_highest_and_lowest_ionisation_energies": [6.1e-15, 6.9e-15]}, "kT = 5 eV": {"value": 3.8e-14, "with_the_methods'_highest_and_lowest_ionisation_energies": [3.8e-14, 4e-14]}, "kT = 10 eV": {"value": 2e-13, "with_the_methods'_highest_and_lowest_ionisation_energies": [2e-13, 2e-13]}}, "on_G₀W₀'s_levels": {"G₀W₀_levels_[binding_eV,kinetic_eV,electrons,make-up]": [[7.8, 46.9, 2, "76% N 2p"], [8.6, 42.9, 2, "59% N 2p"], [9.4, 24.1, 2, "53% As 4p"], [11.5, 34.4, 2, "43% C 2p, 36% H 1s"], [11.7, 29.5, 2, "38% H 1s, 32% C 2p"], [12.2, 33.5, 4, "50% C 2p, 38% H 1s"], [12.6, 30.1, 2, "52% C 2p, 40% H 1s"], [12.6, 34.2, 2, "67% C 2p, 21% H 1s"], [13.1, 29.4, 4, "49% C 2p, 38% H 1s"], [13.4, 30.1, 4, "59% C 2p, 33% H 1s"], [14.2, 29.8, 6, "62% C 2p, 25% H 1s"], [14.4, 32.4, 4, "58% C 2p, 20% H 1s"], [14.7, 28.8, 2, "54% C 2p, 24% H 1s"], [15.6, 24.4, 2, "57% C 2p, 29% H 1s"], [16.0, 27.4, 4, "55% C 2p, 21% H 1s"], [16.4, 26.5, 2, "51% C 2p, 20% H 1s"], [18.2, 33.4, 2, "37% C 2p, 31% H 1s"], [18.7, 37.9, 2, "32% H 1s, 27% C 2p"], [20.1, 28.8, 2, "26% As 4s, 22% H 1s"], [20.8, 35.2, 4, "34% C 2s, 30% H 1s"], [22.9, 39.5, 2, "41% C 2s, 26% H 1s"], [23.3, 33.8, 2, "39% C 2s, 23% H 1s"], [24.2, 37.5, 4, "58% C 2s, 26% H 1s"], [27.5, 44.6, 4, "40% N 2s, 28% C 2s"], [279.7, 435.5, 16, "99% C 1s", "DFT's"], [391.6, 601.4, 4, "100% N 1s", "DFT's"]], "BEB_cross_section_Å²": {"8 eV": 0.0318, "10 eV": 0.737, "12 eV": 1.84, "15 eV": 5.25, "20 eV": 12.8, "30 eV": 23.6, "50 eV": 32.1, "70 eV": 33.6, "100 eV": 32.4, "200 eV": 25.3, "500 eV": 14.6, "1000 eV": 8.83}, "its_peak": {"eV": 71, "Å²": 33.6}, "BEB_rate_coefficient_for_Maxwellian_electrons_m³_per_s": {"kT = 2 eV": 1.1e-15, "kT = 3 eV": 7.9e-15, "kT = 5 eV": 4.8e-14, "kT = 10 eV": 2.4e-13}, "agreement": "Its first level, at 7.82 eV, is 2% above ωB97M-V's vertical ionisation energy. Its peak is 13% above that on Hartree–Fock's levels, and its rate at kT = 3 eV is 28% above theirs."}, "in_ωB97M-V": {"dipole_moment_D": 1.19, "mean_polarisability_Å³": 22.1}, "atoms_in_ωB97X-D3(BJ)_Å": "As 0.000 0.000 0.000; H 1.376 0.008 -0.654; C -1.070 -1.955 2.819; C -0.943 -2.264 1.326; N 0.232 -1.696 0.673; C 1.530 -2.158 1.148; C 1.703 -3.672 1.054; H -1.990 -2.399 3.231; H -1.105 -0.868 2.993; H -0.221 -2.361 3.392; H -0.955 -3.358 1.172; H -1.830 -1.878 0.797; H 1.735 -1.836 2.189; H 2.297 -1.673 0.524; H 1.477 -4.026 0.036; H 1.048 -4.210 1.757; H 2.742 -3.950 1.296; C 1.780 0.877 3.372; C 1.752 1.319 1.908; N 0.445 1.244 1.271; C -0.648 1.954 1.918; C -0.419 3.462 2.016; H 1.207 1.562 4.016; H 1.353 -0.131 3.491; H 2.816 0.861 3.748; H 2.446 0.697 1.323; H 2.143 2.352 1.841; H -0.854 1.552 2.931; H -1.560 1.766 1.328; H -0.224 3.889 1.020; H -1.305 3.958 2.443; H 0.438 3.704 2.664", "run_times": ["ωB97X-D3(BJ) relaxations of a neutral species, with its vibrations, and its single points in four functionals and with spin–orbit coupling, and its ions at that structure, its Hartree–Fock orbitals and its dipole in small fields, in PySCF (32 atoms): 2,032 s on 16 vCPUs (AMD EPYC).", "ωB97X-D3(BJ) single points of a neutral and its cation, with the neutral's Hartree–Fock orbitals and G0W0 levels, in PySCF (32 atoms): 290 s on 16 vCPUs (AMD EPYC)."]}